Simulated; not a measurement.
{"property": "binding energies and charge levels of a defect pair", "host": "bulk 2H-WSe₂", "formula": "WSe2", "space_group": "P6_3/mmc", "defect": "Mo on a site of W next to a vacancy of W", "symbol": "Mo_W–v_W", "method": "The defects' values and the gaps are calculated by DFT, and not measured. The main ones are the hybrid HSE06's, with r²SCAN's beside them where those were obtained. The program is the DFT code, a plane-wave PAW code, at 420 eV, with one mean-value k-point in each supercell. In every functional the cell is held at the measured lattice, and the host's sites and the distances between them are r²SCAN's. At each charge r²SCAN relaxed many starts in the small cell (sites, bonds made or broken, spins and random moves), and the best of those in the main cell. HSE06 then relaxed the best few at the charges that might be stable, with further starts where a carrier might settle on one atom. Charged cells have Kumagai and Oba's correction (Phys. Rev. B 89, 195205), by our own code, with the static permittivity. Band edges are the perfect crystal's in the same functional, a hybrid's from a coarse mesh plus r²SCAN's change to a fine one, and they aren't shifted to the measured gap. As a check of the size, r²SCAN's lowest structures were relaxed again in the large cell. There is no spin–orbit coupling, dispersion term or vibrational energy. Each run's spin is collinear and fixed. Open shells with no net spin were tried only on dangling bonds in a covalent crystal, or where some moments had turned over by themselves. Holes on separate anions were mostly tried only with parallel spins, so their net spin is undecided.", "known_error": "Against 60 measured levels of pairs, most of them in Si and none a deep one in an oxide, this method's HSE06 missed by 0.09 eV on average and by at most 0.42, so close levels or spins may be in the wrong order, and 14 of the 60 came out metastable or at or beyond a band's edge. Against 18 measured binding energies HSE06 missed by 0.21 eV on average and by at most 0.74, nearly always binding too strongly. Other functionals' values weren't checked against measurements. Levels in wide-gap oxides and nitrides are probably less sure, since they move with the share of exact exchange. The large cell moved about 95% of r²SCAN's levels and bindings by 0.09 eV or less, though it tends to move a layered host's further. Searching 61 defects again, with three times the random moves, found a lower state in HSE06 for 5 of them, by 0.2 to 0.5 eV, and at 7 of 183 stable charges.", "definitions": "The two parts are nearest neighbours of their kinds of site, and an interstitial lies beside its partner or on an atom beside it. A binding energy is the separate parts' energy less the pair's, so it's positive where they attract. At a fixed charge the parts share it in the cheapest way that their counted states allow, which may leave a hole (h⁺) or an electron (e⁻) to the crystal. At a given Fermi level each has its own stable charge, and electrons come and go at that level. A neutral defect is the lowest of its neutral state and its charged ones with their carriers given to the crystal, at the band's edge or self-trapped. Each charge has the lowest sites, shape and spin that were found for it, so a level may join states on unlike sites. Levels are thermodynamic. Stable charges, structures and unlabelled values are HSE06's. A level at or just beyond an edge is of a localised state, and may lie inside the real gap, above all where HSE06's is too narrow. Another functional's values are for the same charges, from its own valence band, and may lie outside its own gap. They're left out where no such state was obtained in it, or its lowest isn't counted. A state isn't counted if a carrier has over 30% of its weight spread on the far half of the atoms, so shallow, hydrogen-like levels are missing, and such a donor or acceptor shows as charged across the gap. Nor is one in which the host breaks down at an extreme charge, by joining its anions with more holes than the parts bring or by further atoms leaving their sites, though most that have a milder charge's shape do count, as do most pairs with v_O at +2. Such states weren't searched in full. A state's energy is its cell's less the perfect cell's, with its electrons exchanged at the valence band's top and no reservoir for its atoms. Its nearest atoms are in Å from its middle. An atom's moment is the spin in its share of the cell, which can be a neighbour's dangling bond's. A small v is a vacancy.", "notes_with_values_in_HSE06_unless_they_name_another_method": ["Some of these results are doubtful; see the notes after them."], "band_gap_eV": {"HSE06": 1.45, "r2SCAN": 1.1}, "binding_energies": {"at_fixed_charge": [{"reaction": "Mo_W(0) + v_W(0) → Mo_W–v_W(0)", "binding_eV": {"HSE06": 0.01, "r2SCAN": -0.04, "r2SCAN_in_the_large_cell": -0.05}}, {"reaction": "Mo_W(0) + v_W(-1) → Mo_W–v_W(-1)", "binding_eV": {"HSE06": 0.03, "r2SCAN": -0.01, "r2SCAN_in_the_large_cell": -0.01}}, {"reaction": "Mo_W(0) + v_W(-2) → Mo_W–v_W(-2)", "binding_eV": {"HSE06": 0.05, "r2SCAN": 0.02, "r2SCAN_in_the_large_cell": 0.01}}, {"reaction": "Mo_W(0) + v_W(-3) → Mo_W–v_W(-3)", "binding_eV": {"HSE06": 0.1, "r2SCAN": 0.07, "r2SCAN_in_the_large_cell": 0.05}}], "by_fermi_level_in_HSE06": [{"fermi_level": "the valence band's top", "reaction": "Mo_W(0) + v_W(0) → Mo_W–v_W(0)", "binding_eV": {"HSE06": 0.01}}, {"fermi_level": "mid-gap", "reaction": "Mo_W(0) + v_W(-1) → Mo_W–v_W(-1)", "binding_eV": {"HSE06": 0.03}}, {"fermi_level": "the conduction band's bottom", "reaction": "Mo_W(0) + v_W(-3) → Mo_W–v_W(-3)", "binding_eV": {"HSE06": 0.1}}], "between_neutral_defects_in_HSE06": {"binding_eV": {"HSE06": 0.01}, "with_their_carriers_in_the_crystal": []}}, "stable_charges_in_HSE06": [0, -1, -2, -3], "charge_transition_levels": [{"transition": "(0/-1)", "above_valence_band_eV": {"HSE06": 0.44, "r2SCAN": 0.28, "r2SCAN_in_the_large_cell": 0.28}, "below_conduction_band_in_HSE06_eV": 1.01}, {"transition": "(-1/-2)", "above_valence_band_eV": {"HSE06": 0.9, "r2SCAN": 0.71, "r2SCAN_in_the_large_cell": 0.67}, "below_conduction_band_in_HSE06_eV": 0.54}, {"transition": "(-2/-3)", "above_valence_band_eV": {"HSE06": 1.35, "r2SCAN": 1.14, "r2SCAN_in_the_large_cell": 1.07}, "below_conduction_band_in_HSE06_eV": 0.1}], "levels_at_or_just_beyond_an_edge_in_HSE06": [{"transition": "(+1/0)", "above_valence_band_eV": {"HSE06": 0.0, "r2SCAN": -0.18, "r2SCAN_in_the_large_cell": -0.14}, "below_conduction_band_in_HSE06_eV": 1.45}], "parts_alone": {"Mo_W": {"stable_charges_in_HSE06": [0], "charge_transition_levels": []}, "v_W": {"stable_charges_in_HSE06": [0, -1, -2, -3], "charge_transition_levels": [{"transition": "(0/-1)", "above_valence_band_eV": {"HSE06": 0.46, "r2SCAN": 0.32, "r2SCAN_in_the_large_cell": 0.32}, "below_conduction_band_in_HSE06_eV": 0.99}, {"transition": "(-1/-2)", "above_valence_band_eV": {"HSE06": 0.92, "r2SCAN": 0.73, "r2SCAN_in_the_large_cell": 0.69}, "below_conduction_band_in_HSE06_eV": 0.52}, {"transition": "(-2/-3)", "above_valence_band_eV": {"HSE06": 1.39, "r2SCAN": 1.19, "r2SCAN_in_the_large_cell": 1.12}, "below_conduction_band_in_HSE06_eV": 0.05}], "levels_at_or_just_beyond_an_edge_in_HSE06": [{"transition": "(+1/0)", "above_valence_band_eV": {"HSE06": -0.01, "r2SCAN": -0.21, "r2SCAN_in_the_large_cell": -0.17}, "below_conduction_band_in_HSE06_eV": 1.45}]}}, "states": [{"method": "HSE06", "charge": 1, "stable_for_fermi_levels_eV": null, "net_spin_μB": 3, "structure": "One Mo lies on a 6-fold site of W, with 6 Se at 2.51 to 2.52 Å and 1 W at 3.23 Å. A 6-fold site of W is empty, 3.35 Å from the Mo. Its largest moments, in μB, are 0.51 on Mo, 0.37 on Se, 0.37 on Se, 0.37 on Se, 0.36 on Se and 0.36 on Se.", "energy_eV": {"HSE06": 15819.222}, "of_which_Kumagai_Oba_correction_eV": -0.086}, {"method": "HSE06", "charge": 0, "stable_for_fermi_levels_eV": [0.0, 0.44], "net_spin_μB": 4, "structure": "One Mo lies on a 6-fold site of W, with 6 Se at 2.50 to 2.52 Å and 1 W at 3.21 Å. A 6-fold site of W is empty, 3.36 Å from the Mo. Its largest moments, in μB, are 0.56 on Mo, 0.41 on Se, 0.41 on Se, 0.38 on Se, 0.38 on Se and 0.36 on Se.", "energy_eV": {"HSE06": 15819.218}, "of_which_Kumagai_Oba_correction_eV": 0, "nearest_atoms": ["Mo 0.85 1.45 0.00", "Se -2.43 -0.55 1.57", "Se -2.43 -0.55 -1.58", "Se 0.78 -0.50 1.57", "Se 0.78 -0.50 -1.57", "Se -0.87 -3.35 -1.57", "Se -0.87 -3.35 1.57", "Se 2.47 2.36 -1.67", "Se 2.47 2.36 1.67", "Se -0.85 2.32 1.65", "Se -0.85 2.32 -1.65", "W 2.45 4.23 0.00", "W 4.09 1.40 0.00", "W -0.86 4.22 0.00", "W 2.48 -1.39 0.00", "W -2.51 1.41 0.00", "W -4.16 -1.46 0.00", "W 0.75 -4.39 0.00", "W -2.52 -4.38 0.00"], "next_state_found": {"method": "HSE06", "higher_by_eV": {"HSE06": 0.01}, "net_spin_μB": 2, "structure": "One Mo lies on a 6-fold site of W, with 6 Se at 2.50 to 2.53 Å. A 6-fold site of W is empty, 3.36 Å from the Mo. Its largest moments, in μB, are 0.53 on Mo, 0.36 on Se, 0.35 on Se, 0.23 on Se, 0.21 on W and 0.19 on Se."}}, {"method": "HSE06", "charge": -1, "stable_for_fermi_levels_eV": [0.44, 0.9], "net_spin_μB": 3, "structure": "One Mo lies on a 6-fold site of W, with 6 Se at 2.50 to 2.52 Å. A 6-fold site of W is empty, 3.32 Å from the Mo. Its largest moments, in μB, are 0.53 on Mo, 0.46 on Se, 0.46 on Se, 0.38 on W, 0.27 on W and 0.26 on W.", "energy_eV": {"HSE06": 15819.655}, "of_which_Kumagai_Oba_correction_eV": 0.332, "nearest_atoms": ["Mo -1.66 0.00 0.00", "Se 0.12 0.89 1.55", "Se 0.12 0.89 -1.55", "Se -3.26 0.95 1.67", "Se -3.26 0.95 -1.67", "Se -1.60 -1.90 1.64", "Se -1.60 -1.90 -1.64", "Se 3.32 1.01 -1.62", "Se 1.62 -1.95 1.63", "Se 3.32 1.01 1.63", "Se 1.62 -1.95 -1.63", "W -3.26 2.82 0.00", "W -4.90 0.01 0.00", "W -3.25 -2.84 0.00", "W 4.95 0.11 0.00", "W 0.02 2.86 0.00", "W 3.22 -2.92 0.00", "W 0.00 -2.94 0.00", "W 3.36 2.91 0.00"], "next_state_found": {"method": "HSE06", "higher_by_eV": {"HSE06": 0.03}, "net_spin_μB": 1, "structure": "One Mo lies on a 6-fold site of W, with 6 Se at 2.50 to 2.52 Å and 1 W at 3.20 Å. A 6-fold site of W is empty, 3.32 Å from the Mo. Its largest moments, in μB, are 0.57 on Mo, 0.13 on Se, 0.13 on W and 0.11 on W."}}, {"method": "HSE06", "charge": -2, "stable_for_fermi_levels_eV": [0.9, 1.35], "net_spin_μB": 2, "structure": "One Mo lies on a 6-fold site of W, with 6 Se at 2.49 to 2.53 Å and 1 W at 3.19 Å. A 6-fold site of W is empty, 3.37 Å from the Mo. Its largest moments, in μB, are 0.63 on Mo, 0.39 on W, 0.27 on W, 0.19 on W, 0.11 on W and 0.10 on W.", "energy_eV": {"HSE06": 15820.559}, "of_which_Kumagai_Oba_correction_eV": 0.918, "nearest_atoms": ["Mo 1.69 0.03 0.01", "Se -3.35 0.92 1.58", "Se 3.30 0.95 1.67", "Se 3.29 0.94 -1.67", "Se 0.01 0.93 -1.61", "Se 0.05 0.96 1.65", "Se -1.68 -1.93 -1.63", "Se -1.67 -1.94 1.64", "Se 1.57 -1.91 1.63", "Se 1.56 -1.90 -1.62", "Se -3.40 0.95 -1.67", "W 0.07 2.79 0.00", "W 4.91 -0.02 0.00", "W 3.29 2.83 0.00", "W 3.23 -2.88 0.00", "W -3.30 -2.90 -0.01", "W -0.07 -2.92 0.01", "W -3.43 2.79 -0.02", "W -5.03 0.02 -0.02"], "next_state_found": {"method": "HSE06", "higher_by_eV": {"HSE06": 0.01}, "net_spin_μB": 0, "structure": "One Mo lies on a 6-fold site of W, with 6 Se at 2.50 to 2.52 Å and 1 W at 3.20 Å. A 6-fold site of W is empty, 3.36 Å from the Mo. Its largest moments, in μB, are 0.61 on Mo, -0.31 on W, -0.28 on W, 0.11 on W and -0.11 on W. With opposed moments it may be a broken-symmetry stand-in, in which case the true spin state and the gaps to other spins may differ."}}, {"method": "HSE06", "charge": -3, "stable_for_fermi_levels_eV": [1.35, 1.45], "net_spin_μB": 1, "structure": "One Mo lies on a 6-fold site of W, with 6 Se at 2.49 to 2.53 Å and 2 W at 3.18 to 3.20 Å. A 6-fold site of W is empty, 3.38 Å from the Mo. Its largest moments, in μB, are 0.68 on Mo, 0.19 on W, 0.16 on W, -0.15 on W and 0.10 on Se.", "energy_eV": {"HSE06": 15821.905}, "of_which_Kumagai_Oba_correction_eV": 1.747, "nearest_atoms": ["Mo -1.69 0.03 0.00", "Se 1.69 -1.89 -1.60", "Se -3.29 0.95 -1.68", "Se 1.69 -1.91 1.63", "Se -3.29 0.95 1.68", "Se -0.02 0.95 1.62", "Se -0.04 0.96 -1.64", "Se -1.53 -1.90 -1.62", "Se -1.53 -1.89 1.62", "Se 3.39 0.93 -1.61", "Se 3.39 0.93 1.62", "W -0.09 2.79 0.00", "W -4.89 -0.01 0.00", "W -3.27 2.83 0.00", "W -3.20 -2.87 0.00", "W 3.35 -2.86 0.01", "W 0.11 -2.93 0.00", "W 3.49 2.77 0.00", "W 5.04 -0.05 0.00"], "next_state_found": {"method": "HSE06", "higher_by_eV": {"HSE06": 0.07}, "net_spin_μB": 3, "structure": "One Mo lies on a 6-fold site of W, with 6 Se at 2.49 to 2.53 Å and 1 W at 3.21 Å. A 6-fold site of W is empty, 3.34 Å from the Mo. Its largest moments, in μB, are 0.62 on Mo, 0.41 on W, 0.41 on W, 0.36 on W, 0.33 on W and 0.28 on W."}}, {"method": "HSE06", "charge": -4, "stable_for_fermi_levels_eV": null, "net_spin_μB": 0, "structure": "One Mo lies on a 6-fold site of W, with 6 Se at 2.49 to 2.53 Å and 1 W at 3.20 Å. A 6-fold site of W is empty, 3.36 Å from the Mo. Its largest moments, in μB, are 0.64 on Mo, -0.38 on W, 0.28 on W, -0.23 on W and -0.17 on W. With opposed moments it may be a broken-symmetry stand-in, in which case the true spin state and the gaps to other spins may differ.", "energy_eV": {"HSE06": 15823.766}, "of_which_Kumagai_Oba_correction_eV": 2.813}, {"method": "HSE06", "charge": -5, "stable_for_fermi_levels_eV": null, "net_spin_μB": 1, "structure": "One Mo lies on a 6-fold site of W, with 6 Se at 2.49 to 2.51 Å and 1 W at 3.20 Å. A 6-fold site of W is empty, 3.39 Å from the Mo. Its largest moments, in μB, are 0.31 on W, 0.30 on W, 0.15 on W and 0.10 on W.", "energy_eV": {"HSE06": 15826.036}, "of_which_Kumagai_Oba_correction_eV": 4.041}], "search": {"charges_tried": [-6, -5, -4, -3, -2, -1, 0, 1, 2], "r2SCAN_relaxations_in_the_small_cell": 416, "r2SCAN_relaxations_in_the_main_cell": 41, "HSE06_relaxations": 20}, "host_crystal": {"lattice": "measured (Schutte et al., Journal of Solid State Chemistry, 1987, doi:10.1016/0022-4596(87)90057-0), with the atoms relaxed in r²SCAN", "primitive_cell_Å": ["3.2820 0.0000 0.0000", "-1.6410 2.8423 0.0000", "0.0000 0.0000 12.9600"], "atoms_Å": ["W 0.0000 1.8949 3.2400", "W 1.6410 0.9474 9.7200", "Se 0.0000 1.8949 8.0526", "Se 1.6410 0.9474 4.9074", "Se 1.6410 0.9474 1.5726", "Se 0.0000 1.8949 11.3874"], "static_permittivity_in_r2SCAN_xx_yy_zz": [14.7, 14.7, 6.8], "supercells": {"small": {"atoms": 72, "nearest_image_Å": 11.4}, "main": {"atoms": 120, "nearest_image_Å": 13.1, "matrix": [[0, -4, 0], [1, 0, 1], [-5, -3, 0]], "k_point": [0.23, 0.27, 0.25]}, "large": {"atoms": 240, "nearest_image_Å": 18.3}}}, "notes_on_the_results": {"notes_with_values_in_HSE06_unless_they_name_another_method": ["Mo_W–v_W(+1) has another spin within 0.1 eV, so its spin is undecided.", "Mo_W–v_W(0) has another spin within 0.1 eV, so its spin is undecided.", "Mo_W–v_W(-1) has another spin within 0.1 eV, so its spin is undecided.", "Mo_W–v_W(-2) has another spin within 0.1 eV, so its spin is undecided.", "Mo_W–v_W(-3) has another spin within 0.1 eV, so its spin is undecided.", "v_W(+1) has another spin within 0.1 eV, so its spin is undecided.", "v_W(0) has another spin within 0.1 eV, so its spin is undecided.", "v_W(-1) has another spin within 0.1 eV, so its spin is undecided.", "v_W(-2) has another spin within 0.1 eV, so its spin is undecided.", "v_W(-3) has another spin within 0.1 eV, so its spin is undecided."]}, "run_times": ["search of many r²SCAN relaxations, four at a time, in the small cell, 13 runs (71 to 72 atoms): 1,799 to 5,134 s each on 16 vCPUs (AMD EPYC).", "r²SCAN relaxation, in the main cell, 42 runs: 88 to 694 s each on 8 vCPUs (AMD EPYC, Intel Xeon).", "HSE06 band edges, in the primitive cell (6 atoms): 15 s on 32 vCPUs (AMD EPYC).", "r²SCAN band edges, in the primitive cell, 2 runs (6 atoms): 6 to 10 s each on 32 vCPUs (AMD EPYC).", "HSE06 relaxation, in the main cell, 21 runs: 8 to 59 s each on one H100.", "r²SCAN relaxation, in the large cell, 6 runs: 6 to 18 s each on one H100."]}